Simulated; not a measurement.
{"material": "amorphous Ta₀.₇La₀.₃O₁.₆N₀.₄ on 4H-SiC", "family": "amorphous insulators on GaN and silicon carbide", "design": {"channel": "4H-SiC", "host": "Ta", "guest": "La", "share": 0.3, "nitrogen": 0.2}, "what": "one cell of amorphous Ta₀.₇La₀.₃O₁.₆N₀.₄", "formula": "La10Ta23N13O53", "method": "Quenched from the melt with the learned potential PET-MAD, which also gave the vibrations, and relaxed with its cell in r²SCAN (our DFT code). The gap with vibrations is from one snapshot, so its difference from the gap at rest is noisy. A gap is at Γ. It passes over one filled level for every 20 anions, and up to as many empty ones that are spread over fewer than ten atoms. The optical permittivity is from r²SCAN in VASP.", "check_against_measurements": {"summary": "Barriers for holes were compared with 18 photoemission values from three groups, mostly of simple oxides on GaN. A change of insulator within one group's values was 0.63 eV off, against 1.03 eV for predicting no change, but among the metal oxides alone it was hardly better than predicting no change. Barriers for electrons failed the same check (1.6 eV off, no better than no change), and oxynitrides, the interface's own dipole and the other properties are unchecked.", "properties": {"barrier for holes": {"bar": "missed, with an error in a change of 0.63 eV, where 0.5 was allowed and predicting no change gives 1.03", "least_change_taken_as_resolved": "0.65 eV"}}, "failed": {"barrier for electrons": "an error in a change of 1.63 eV, against a bar of 0.50 and 1.60 for predicting no change"}}, "known_limit": "Against 12 measured cases on GaN and SiC, ten of this method's conduction edges were within about 0.8 eV, as often high as low. MgO's was about 3 eV too low, and that of an oxide of Al and Ti 1.5 eV too high. So a change in the barrier for electrons between insulators was no better than predicting none.", "caveats": ["By our own rule, a cell is partly crystallised if its cations' strongest Bragg peak is over half a perfect crystal's. Glassy ones have 0.15 to 0.4 of it, and some lie between.", "The hybrid's gaps of these glasses can miss those of real films by about 2 eV either way. Silica's is 9.9 eV against a measured 8.9 (Afanas'ev and Stesmans, 2000), and MgO's barriers on GaN are 2.3 eV for holes and 0.1 for electrons, against a measured 1.2 and 2.8 (Supardan and colleagues, 2019)."], "quench_ps": 14.1, "partly_crystallised": false, "density_g_cm3": 7.561, "optical_permittivity_zz": 4.662, "gap_ev": {"r2scan": 3.238, "hse06": 4.104, "dielectric_dependent_pbe0": 4.571, "dielectric_dependent_pbe0_with_vibrations": 4.424}, "cations": {"La": {"anions_around": 7.7, "median_bond_angstrom": 2.533}, "Ta": {"anions_around": 5.565, "median_bond_angstrom": 1.986}}, "largest_force_left_ev_angstrom": 0.049, "structure_from_learned_potential": {"lattice_angstrom": [[11.373, 0.0, 0.0], [0.0, 11.373, 0.0], [0.0, 0.0, 11.373]], "sites_fractional": [["O", 0.7541, 0.6691, 0.2532], ["La", 0.4199, 0.1688, 0.047], ["Ta", 0.8109, 0.8357, 0.9008], ["O", 0.09, 0.3659, 0.7592], ["N", 0.8641, 0.6918, 0.8192], ["O", 0.1162, 0.0459, 0.8867], ["O", 0.6144, 0.3718, 0.5015], ["La", 0.5041, 0.8938, 0.8561], ["O", 0.7926, 0.3364, 0.9549], ["O", 0.6043, 0.5893, 0.6496], ["Ta", 0.434, 0.1832, 0.7341], ["O", 0.2486, 0.5062, 0.9359], ["O", 0.8701, 0.3699, 0.1828], ["O", 0.285, 0.7505, 0.4964], ["N", 0.8669, 0.3326, 0.4573], ["Ta", 0.024, 0.679, 0.8974], ["O", 0.7255, 0.1381, 0.0916], ["O", 0.0628, 0.2815, 0.9583], ["Ta", 0.6427, 0.7024, 0.5136], ["O", 0.0816, 0.4521, 0.1698], ["O", 0.802, 0.6226, 0.5156], ["Ta", 0.4642, 0.0958, 0.3576], ["O", 0.9135, 0.1818, 0.7985], ["O", 0.8295, 0.1068, 0.398], ["Ta", 0.3707, 0.8738, 0.5906], ["O", 0.9435, 0.0303, 0.6047], ["O", 0.0878, 0.9914, 0.3942], ["N", 0.1259, 0.9422, 0.1176], ["Ta", 0.8244, 0.0778, 0.7066], ["O", 0.0816, 0.2076, 0.5432], ["La", 0.0684, 0.1548, 0.1184], ["Ta", 0.931, 0.3488, 0.8553], ["N", 0.1879, 0.7542, 0.9098], ["O", 0.3786, 0.523, 0.7307], ["O", 0.604, 0.0996, 0.4401], ["O", 0.5219, 0.0701, 0.2081], ["O", 0.9195, 0.0268, 0.167], ["Ta", 0.311, 0.6587, 0.8345], ["O", 0.6548, 0.7394, 0.9361], ["O", 0.2675, 0.64, 0.1329], ["O", 0.533, 0.8206, 0.5574], ["Ta", 0.7187, 0.2487, 0.4582], ["La", 0.1461, 0.1046, 0.6994], ["O", 0.2684, 0.1176, 0.1972], ["O", 0.6836, 0.2812, 0.2905], ["Ta", 0.7239, 0.2928, 0.1128], ["La", 0.7246, 0.9856, 0.243], ["O", 0.3279, 0.2037, 0.6015], ["Ta", 0.4905, 0.4641, 0.625], ["Ta", 0.1844, 0.9166, 0.9608], ["O", 0.5379, 0.5978, 0.1569], ["Ta", 0.2378, 0.4839, 0.1278], ["O", 0.7373, 0.8139, 0.4289], ["N", 0.7495, 0.9564, 0.7964], ["Ta", 0.9296, 0.5354, 0.101], ["O", 0.8529, 0.4314, 0.7363], ["O", 0.5175, 0.1168, 0.8656], ["N", 0.9793, 0.8585, 0.9379], ["O", 0.9358, 0.8262, 0.2877], ["N", 0.0514, 0.2351, 0.3146], ["Ta", 0.6595, 0.7071, 0.1179], ["La", 0.5292, 0.4302, 0.3029], ["O", 0.9357, 0.5595, 0.3063], ["Ta", 0.9923, 0.125, 0.4304], ["N", 0.3528, 0.973, 0.401], ["La", 0.3982, 0.7145, 0.2676], ["O", 0.5238, 0.3246, 0.713], ["Ta", 0.9595, 0.8649, 0.1179], ["La", 0.2434, 0.3155, 0.4445], ["O", 0.0852, 0.4486, 0.4472], ["La", 0.9882, 0.5393, 0.6146], ["Ta", 0.2019, 0.3501, 0.8885], ["Ta", 0.2535, 0.9581, 0.2475], ["N", 0.9733, 0.5018, 0.9401], ["O", 0.425, 0.0131, 0.6803], ["N", 0.363, 0.7838, 0.7265], ["O", 0.3403, 0.9742, 0.9488], ["Ta", 0.9689, 0.3876, 0.3405], ["O", 0.0154, 0.7295, 0.491], ["N", 0.9953, 0.6841, 0.0865], ["Ta", 0.8664, 0.7013, 0.3703], ["N", 0.7885, 0.8473, 0.0791], ["N", 0.3064, 0.2321, 0.834], ["O", 0.4296, 0.6957, 0.9304], ["O", 0.5663, 0.3345, 0.0944], ["La", 0.7182, 0.551, 0.855], ["O", 0.5804, 0.8232, 0.2008], ["O", 0.4172, 0.2518, 0.3507], ["O", 0.1863, 0.8039, 0.3063], ["O", 0.3958, 0.4569, 0.4957], ["O", 0.5569, 0.6255, 0.4049], ["O", 0.7257, 0.1745, 0.6202], ["O", 0.7643, 0.5615, 0.0561], ["Ta", 0.1409, 0.8323, 0.4623], ["O", 0.1959, 0.9273, 0.5971], ["O", 0.324, 0.4506, 0.2612], ["O", 0.1025, 0.6187, 0.7558], ["O", 0.2665, 0.3218, 0.0538], ["O", 0.3601, 0.8821, 0.1608]]}, "structure_after_r2scan": {"lattice_angstrom": [[11.273, -0.383, 0.168], [-0.383, 11.125, -0.172], [0.168, -0.172, 11.542]], "sites_fractional": [["O", 0.738, 0.6604, 0.2602], ["La", 0.4301, 0.1624, 0.0441], ["Ta", 0.8069, 0.8128, 0.8919], ["O", 0.1077, 0.3331, 0.7714], ["N", 0.8632, 0.6661, 0.8133], ["O", 0.1205, 0.0302, 0.8482], ["O", 0.6064, 0.3637, 0.5163], ["La", 0.5035, 0.8854, 0.8335], ["O", 0.7986, 0.3233, 0.9613], ["O", 0.583, 0.592, 0.6479], ["Ta", 0.4697, 0.1989, 0.7465], ["O", 0.2536, 0.5022, 0.9434], ["O", 0.8845, 0.356, 0.1887], ["O", 0.2807, 0.7537, 0.4817], ["N", 0.8604, 0.3517, 0.4726], ["Ta", 0.0197, 0.6651, 0.8961], ["O", 0.7273, 0.1325, 0.0989], ["O", 0.0667, 0.2707, 0.9683], ["Ta", 0.6327, 0.7123, 0.5274], ["O", 0.0902, 0.4607, 0.1724], ["O", 0.7857, 0.6276, 0.5158], ["Ta", 0.4534, 0.104, 0.3472], ["O", 0.8958, 0.1644, 0.8059], ["O", 0.829, 0.1151, 0.4037], ["Ta", 0.3646, 0.8812, 0.5813], ["O", 0.9316, 0.0354, 0.5941], ["O", 0.0843, 0.9946, 0.3874], ["N", 0.1278, 0.9537, 0.1005], ["Ta", 0.8112, 0.0645, 0.7013], ["O", 0.0986, 0.2096, 0.5455], ["La", 0.078, 0.1721, 0.139], ["Ta", 0.9431, 0.3302, 0.8598], ["N", 0.1853, 0.7446, 0.9159], ["O", 0.3498, 0.5045, 0.7289], ["O", 0.5927, 0.0993, 0.4296], ["O", 0.5225, 0.0733, 0.2041], ["O", 0.922, 0.0311, 0.1714], ["Ta", 0.2949, 0.6549, 0.8142], ["O", 0.6589, 0.7021, 0.9401], ["O", 0.2797, 0.6483, 0.1294], ["O", 0.5333, 0.8402, 0.5792], ["Ta", 0.7125, 0.2491, 0.4651], ["La", 0.1849, 0.1177, 0.69], ["O", 0.2832, 0.1214, 0.2085], ["O", 0.6852, 0.2888, 0.2999], ["Ta", 0.7306, 0.2909, 0.1206], ["La", 0.7215, 0.9878, 0.2501], ["O", 0.3849, 0.2785, 0.6156], ["Ta", 0.4726, 0.4467, 0.6293], ["Ta", 0.1793, 0.9166, 0.9423], ["O", 0.5268, 0.5881, 0.153], ["Ta", 0.2495, 0.4885, 0.1288], ["O", 0.7387, 0.8236, 0.4362], ["N", 0.7439, 0.9231, 0.7833], ["Ta", 0.9353, 0.53, 0.107], ["O", 0.8664, 0.4109, 0.7465], ["O", 0.5447, 0.1142, 0.859], ["N", 0.9768, 0.8505, 0.9301], ["O", 0.9257, 0.8296, 0.2774], ["N", 0.0541, 0.2489, 0.3311], ["Ta", 0.6593, 0.6941, 0.119], ["La", 0.5364, 0.4406, 0.3114], ["O", 0.9258, 0.5625, 0.3037], ["Ta", 0.9943, 0.1249, 0.4397], ["N", 0.3455, 0.9668, 0.3889], ["La", 0.3976, 0.7231, 0.2752], ["O", 0.5577, 0.3556, 0.7556], ["Ta", 0.9518, 0.8688, 0.108], ["La", 0.2428, 0.3487, 0.446], ["O", 0.0811, 0.4751, 0.4511], ["La", 0.9578, 0.5518, 0.6142], ["Ta", 0.2176, 0.3399, 0.8981], ["Ta", 0.2499, 0.9517, 0.2265], ["N", 0.9825, 0.4921, 0.9475], ["O", 0.4075, 0.0394, 0.6672], ["N", 0.3365, 0.7894, 0.7129], ["O", 0.3409, 0.9754, 0.9333], ["Ta", 0.9662, 0.3975, 0.3509], ["O", 0.0041, 0.7392, 0.4828], ["N", 0.9892, 0.6884, 0.0883], ["Ta", 0.8544, 0.7088, 0.3693], ["N", 0.7839, 0.8434, 0.0704], ["N", 0.3344, 0.2308, 0.8426], ["O", 0.4267, 0.6991, 0.8955], ["O", 0.5725, 0.3292, 0.101], ["La", 0.7094, 0.5037, 0.8666], ["O", 0.5825, 0.8171, 0.2009], ["O", 0.4122, 0.2637, 0.359], ["O", 0.1778, 0.7998, 0.2922], ["O", 0.4059, 0.4806, 0.4904], ["O", 0.5481, 0.6481, 0.4091], ["O", 0.7094, 0.1607, 0.6236], ["O", 0.7639, 0.5362, 0.0732], ["Ta", 0.1398, 0.8386, 0.4488], ["O", 0.1927, 0.9327, 0.5855], ["O", 0.3269, 0.4658, 0.2667], ["O", 0.1022, 0.6056, 0.7538], ["O", 0.2729, 0.3144, 0.0603], ["O", 0.3635, 0.8851, 0.1441]]}, "run_times": ["r²SCAN and HSE06 on the channel's crystal in our DFT code (8 atoms): 8 s on 16 vCPUs (Intel Xeon).", "melt, quench and vibrations of the glass with PET-MAD, 6 runs (99 atoms): 1,516 to 1,708 s each on 4 vCPUs (AMD EPYC).", "r²SCAN relaxation of the glass in our DFT code, 6 runs (99 atoms): 224 to 492 s each on 16 vCPUs (AMD EPYC, Intel Xeon).", "levels of the glass in our DFT code, once with HSE06 and twice with dielectric-dependent PBE0, 6 runs (99 atoms): 242 to 679 s each on 16 vCPUs (AMD EPYC, Intel Xeon).", "melt and quench of the insulator on the channel with PET-MAD, 10 runs (269 atoms): 747 to 1,552 s each on 16 vCPUs (AMD EPYC, Intel Xeon).", "r²SCAN relaxation of the stack in our DFT code, 10 runs (365 atoms): 240 to 671 s each on 16 vCPUs (AMD EPYC, Intel Xeon)."]}